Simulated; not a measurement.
{"formula": "Bi", "space_group": "Cmce", "property": "Bader charges", "method": {"name": "r²SCAN+rVV10, with Bader's analysis of the density", "program": "our DFT code", "known_error": "In our tests on over 100 crystals, our DFT code's and VASP's mean charges of an element differed by 0.01 e in the median, and by about 0.3 e at most, in perchlorates, where our DFT code's match a calculation with all the electrons."}, "notes": ["Sites are numbered by element in the order of the structure's list, and are given only where an element's atoms differ by 0.05 e or more.", "A Bader charge is not an oxidation state: in a salt it's usually smaller, and in an alloy it also counts how the atoms share the space.", "Our own script averages the atoms' charges, and gives any maximum of the density on a bond between two like atoms of a non-metal or metalloid to those atoms.", "Electrons between the atoms, as in an electride, count as an atom's unless the density has a maximum there.", "The values leave out spin–orbit coupling."], "caution": "The crystal's structure or ground state is in some doubt; see the notes after the results.", "structure": {"cell": {"a": 11.598, "b": 6.644, "c": 6.58}, "sites": [["Bi", "8d", 0.1999, 0, 0], ["Bi", "8f", 0, 0.1873, 0.3422]], "relaxed_in": "r²SCAN+rVV10", "starting_structure": "a calculated one from the Materials Project"}, "values": {"mean_charges_e": {"Bi": 0.0}, "charges_of_unlike_sites_e": {"Bi1": -0.03, "Bi2": 0.03}, "mean_basin_volumes_Å3": {"Bi": 31.7}}, "ground_state": {"method": "r²SCAN+rVV10", "program": "our DFT code", "energy_above_hull_meV_per_atom": 123, "magnetic_order": "none"}, "notes_on_the_results": {"notes": ["The remaining notes are on the crystal's structure and ground state.", "Started from a learned potential's guess instead, DFT relaxes the crystal into another form, with space group Fmmm and 33.08 Å³ per atom, which is 44 meV per atom lower.", "The crystal lies 123 meV per atom above another structure of this formula, a measured one (COD 9009658) in space group R-3m."]}, "run_times": {"this_property": ["Our DFT code, r²SCAN+rVV10 single point with Bader charges (8 atoms, 360 k-points): 9 s on 16 vCPUs (AMD EPYC)."]}}